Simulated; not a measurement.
{"formula": "Ba5As2PO", "space_group": "Cmc2_1", "property": "relaxed structure and formation energy", "method": {"name": "r²SCAN+rVV10", "program": "dft", "known_error": "On compounds with a large volume per atom in our tests, it missed measured formation enthalpies by 0.06 eV per atom and volumes by 1.7% on average. Its competing phases and elements may have used any of our builds. Put on one zero, their energies agreed within 0.13 meV per atom in nine of ten, but about one magnetic run in fifty ended in another state."}, "notes": ["A learned potential took the relaxation's first steps, and DFT finished it. No distortion of lower symmetry was looked for, except any that an order of spins or orbitals brings, so the crystal may be unstable against one.", "The hull is built from a list of measured and predicted phases of these elements, in the same method. Most of those were relaxed by a learned potential and then loosely by DFT, which in a few left the potential's cell as it was.", "A label such as Ba1 counts that element's sites, in the structure's order.", "The formation energy is relative to bcc Ba, grey As, black P (measured enthalpies usually start from red P or else from white P, which lies higher) and O₂ molecules.", "Our list of phases has no other structure of this formula, so none was compared.", "Its gap is called direct or indirect in the zone of the magnetic cell, which is twice as large as the crystal's primitive cell and folds its bands.", "r²SCAN+rVV10 can choose the wrong magnetic order, or give one to a crystal that really has none."], "caution": "Some of these results are doubtful; see the notes after them.", "structure": {"cell": {"a": 4.954, "b": 18.6, "c": 12.238}, "sites": [["Ba", "4a", 0, 0.0436, 0], ["Ba", "4a", 0, 0.1457, 0.2877], ["Ba", "4a", 0, 0.1438, 0.6654], ["Ba", "4a", 0, 0.2398, 0.9667], ["Ba", "4a", 0, 0.4981, 0.2427], ["As", "4a", 0, 0.3294, 0.6107], ["As", "4a", 0, 0.4128, 0.9817], ["P", "4a", 0, 0.3373, 0.3484], ["O", "4a", 0, -0.0104, 0.7013]], "relaxed_in": "r²SCAN+rVV10", "before_relaxation": {"source": "a calculated one from the Alexandria database", "space_group": "Cmc2_1", "cell": {"a": 4.75, "b": 19.352, "c": 13.657}, "sites": [["Ba", "4a", 0, 0.0176, 0], ["Ba", "4a", 0, 0.1504, 0.2469], ["Ba", "4a", 0, 0.1634, 0.615], ["Ba", "4a", 0, 0.2179, 0.9257], ["Ba", "4a", 0, 0.4789, 0.2381], ["As", "4a", 0, 0.3615, 0.5704], ["As", "4a", 0, 0.3952, 0.9244], ["P", "4a", 0, 0.3133, 0.2731], ["O", "4a", 0, 0.0315, 0.6648]]}}, "values": {"formation_energy_eV_per_atom": -1.613, "energy_above_hull_meV_per_atom": 78, "cohesive_energy_eV_per_atom": 4.24, "band_gap_eV": 0.41, "gap_is_direct": false, "least_direct_gap_eV": 0.55, "density_g_per_cm3": 5.2, "volume_Å3_per_atom": 31.32, "magnetic_order": "antiferromagnetic", "kind_of_order_is_decided_in_this_method": true, "net_moment_μB_per_formula_unit": 0.0, "dimensions_of_bonding": 3, "is_polar": true, "nearest_neighbours_Å": {"Ba–O": 2.54, "As–P": 3.21, "Ba–P": 3.21, "Ba–As": 3.22}, "neighbours": {"Ba1": "1 O at 2.54 Å, 4 As (2 at 3.48 and 2 at 3.68 Å), 1 Ba at 3.67 Å and 2 P at 3.81 Å [1 more O at 3.79 Å]", "Ba2": "1 O at 2.73 Å, 4 As (2 at 3.32 and 2 at 3.60 Å) and 1 P at 3.64 Å [BaOAs₄P octahedron, angles 83 to 99°]", "Ba3": "1 O at 2.90 Å, 2 P at 3.36 Å and 3 As (2 at 3.51 and 1 at 3.52 Å) [BaOP₂As₃ octahedron, angles 78 to 100°]", "Ba4": "2 P at 3.21 Å and 3 As (1 at 3.22 and 2 at 3.30 Å)", "Ba5": "2 O at 2.54 Å (155° apart), 1 P at 3.26 Å and 3 As (1 at 3.36, 1 at 3.57 and 1 at 3.59 Å) [BaO₂PAs₃ octahedron, uneven bonds, angles 80 to 99°]", "As1": "1 P at 3.21 Å and 8 Ba at 3.30 to 3.68 Å", "As2": "9 Ba at 3.22 to 3.60 Å", "P": "8 Ba at 3.21 to 3.81 Å", "O": "5 Ba (3 at 2.54, 1 at 2.73 and 1 at 2.90 Å)"}, "lowest_mixture_of_other_formulas": [{"formula": "Ba4As2O", "space_group": "I4mm", "share_of_atoms": 0.642, "formation_energy_eV_per_atom": -1.807, "structure_is_by_analogy": true}, {"formula": "Ba5P4", "space_group": "Pnma", "share_of_atoms": 0.239, "formation_energy_eV_per_atom": -1.291, "structure_is_from": "the Materials Project"}, {"formula": "Ba5As4", "space_group": "Cmce", "share_of_atoms": 0.087, "formation_energy_eV_per_atom": -1.375, "structure_is_by_analogy": true}, {"formula": "Ba3(PO4)2", "space_group": "R-3m", "share_of_atoms": 0.031, "formation_energy_eV_per_atom": -3.218, "structure_is_from": "the Materials Project"}], "energy_above_that_mixture_meV_per_atom": 78}, "notes_on_the_results": {"notes": ["The crystal's relaxation moved far from the starting structure.", "Through its 3 to 4 As, 1 to 2 P and 0 to 2 O, each Ba shares faces with 1 to 7 Ba, edges with 2 to 10 Ba, and corners with 12 to 16 Ba.", "In r²SCAN+rVV10, a gap as narrow as this crystal's is often half the real one, or less."]}, "run_times": {"relaxation_and_ground_state": ["The learned potential PET-MAD, first guess at the structure, which DFT may not use (18 atoms): 14 s on 4 vCPUs (AMD EPYC).", "r²SCAN+rVV10 single point, 2 runs (18 atoms): 47 s (48 k-points, light settings) and 92 s (20 k-points, spin-polarised) on 4 vCPUs (Intel Xeon).", "r²SCAN+rVV10 single point, 21 runs (spin-polarised): from 10 s (18 atoms, 48 k-points, light settings) to 59 s (18 atoms, 80 k-points, light settings) on 16 vCPUs, summing to 9.1 min.", "r²SCAN+rVV10 relaxation, 2 runs (18 atoms, spin-polarised): 17 s (48 k-points, 2 steps) and 73 s (80 k-points, 9 steps) on 16 vCPUs (AMD EPYC).", "r²SCAN+rVV10 single point with band energies, 3 runs (36 atoms, 40 k-points, spin-polarised): from 2.0 min (bands at 71 k-points) to 3.4 min (bands at 44 k-points) on 16 vCPUs, summing to 7.8 min.", "Together these used 5.1 vCPU-hours."]}}